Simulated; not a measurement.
{"formula": "La2Co2O3Se2", "space_group": "I4/mmm", "property": "Bader charges", "method": {"name": "r²SCAN, with Bader's analysis of the density", "program": "our DFT code", "known_error": "In our tests on over 100 crystals, our DFT code's and VASP's mean charges of an element differed by 0.01 e in the median, and by about 0.3 e at most, in perchlorates, where our DFT code's match a calculation with all the electrons."}, "notes": ["Sites are numbered by element in the order of the structure's list, and are given only where an element's atoms differ by 0.05 e or more.", "A Bader charge is not an oxidation state: in a salt it's usually smaller, and in an alloy it also counts how the atoms share the space.", "Our own script averages the atoms' charges, and gives any maximum of the density on a bond between two like atoms of a non-metal or metalloid to those atoms.", "The remaining notes are on the crystal's structure and ground state.", "r²SCAN can choose the wrong magnetic order, or give one to a crystal that really has none.", "r²SCAN puts the magnetic metals Cr, Fe and Co too low in energy beside many of their compounds, so this crystal's energy above the hull may be too high."], "caution": "The crystal's structure or ground state is in some doubt; see the notes after the results.", "values": {"mean_charges_e": {"La": 2.06, "Co": 1.06, "O": -1.32, "Se": -1.13}, "charges_of_unlike_sites_e": {"O1": -1.28, "O2": -1.34}, "mean_basin_volumes_Å3": {"La": 19.2, "Co": 10.6, "O": 12.8, "Se": 27.5}}, "structure": {"cell": {"a": 4.062, "c": 18.537}, "sites": [["La", "4e", 0, 0, 0.1834], ["Co", "4c", 0, 0.5, 0], ["O", "2a", 0, 0, 0], ["O", "4d", 0, 0.5, 0.25], ["Se", "4e", 0, 0, 0.4063]], "relaxed_in": "r²SCAN", "starting_structure": "a measured one from the Crystallography Open Database"}, "ground_state": {"method": "r²SCAN", "program": "our DFT code", "energy_above_hull_meV_per_atom": 33, "magnetic_order": "antiferromagnetic"}, "notes_on_the_results": {"notes": ["The remaining notes are on the crystal's structure and ground state.", "In its magnetic order, a distortion shifts atoms by up to 0.02 Å, which is averaged out in the structure that is given.", "Without a U, the gap in r²SCAN of a compound with moments on an open d shell can be several times too narrow."]}, "run_times": {"this_property": ["Our DFT code, r²SCAN single point with Bader charges (36 atoms, 75 k-points, spin-polarised): 74 s on 16 vCPUs (AMD EPYC)."]}}